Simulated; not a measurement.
{"formula": "C2H14F2Fe2N2O10S2", "space_group": "P-1", "property": "relaxed structure and formation energy", "method": {"name": "r²SCAN+U+rVV10 (U = 2.5 eV on Fe)", "program": "dft", "known_error": "On molecular and organic crystals with hydrogen in our tests, none with a Hubbard U, it put 14 formation energies 0.1 eV per atom below their measured enthalpies, and made volumes 5% too small, on average. Its competing phases and elements may have used any of our builds. Put on one zero, their energies agreed within 0.13 meV per atom in nine of ten, but about one magnetic run in fifty ended in another state."}, "notes": ["The hull is built from a list of measured and predicted phases of these elements, in the same method. Most of those were relaxed by a learned potential and then loosely by DFT, which in a few left the potential's cell as it was.", "The energies of the metals with a U, and of O₂, F₂ and Cl₂, each have a shift that is fitted to measured formation enthalpies.", "In our tests on fluorides of Cr and Co, the method favoured the metal's higher valence by about 0.2 eV per metal atom, which bears on the energy above the hull.", "The formation energy leaves out zero-point energy, which matters with so much hydrogen, and in our tests those of compounds rich in N–H bonds lay 0.06 to 0.19 eV per atom below their measured enthalpies.", "An organic compound can lie far above the hull and still keep, since its bonds change only over high barriers.", "The groups are judged by their atoms' distances, and leave out bonds to metals.", "A label such as H1 counts that element's sites, in the structure's order.", "Our list of phases has no other structure of this formula, so none was compared.", "In our tests on oxides, the gap in r²SCAN with a U missed measured ones by 0.5 eV on average, and was about as often too wide as too narrow.", "r²SCAN+U+rVV10 can choose the wrong magnetic order, or give one to a crystal that really has none."], "caution": "Some of these results are doubtful; see the notes after them.", "structure": {"cell": {"a": 4.958, "b": 7.272, "c": 9.082, "alpha": 72.37, "beta": 85.72, "gamma": 72.39}, "sites": [["N", "2i", 0.0864, 0.219, 0.5484], ["H", "2i", 0.07, 0.7882, 0.5175], ["H", "2i", 0.1106, 0.1062, 0.652], ["H", "2i", 0.1922, 0.5613, 0.3651], ["H", "2i", 0.1673, 0.4176, 0.6538], ["H", "2i", 0.277, 0.194, 0.4919], ["H", "2i", 0.4602, 0.9494, 0.1695], ["H", "2i", 0.4708, 0.7414, 0.1533], ["Fe", "1a", 0, 0, 0], ["Fe", "1c", 0, 0.5, 0], ["C", "2i", 0.0091, 0.4187, 0.5762], ["O", "2i", 0.2874, 0.9033, 0.8256], ["O", "2i", 0.2483, 0.3133, 0.2056], ["O", "2i", 0.3548, 0.5477, 0.8524], ["O", "2i", 0.343, 0.8613, 0.1746], ["O", "2i", 0.3887, 0.7834, 0.6014], ["S", "2i", 0.4456, 0.7267, 0.77], ["F", "2i", 0.0856, 0.2577, 0.9263]], "relaxed_in": "r²SCAN+U+rVV10 (U = 2.5 eV on Fe)", "before_relaxation": {"source": "a measured one from the Crystallography Open Database", "space_group": "P-1", "cell": {"a": 5.09, "b": 7.369, "c": 9.17, "alpha": 72.39, "beta": 85.26, "gamma": 71.02}, "sites": [["N", "2i", 0.0792, 0.2225, 0.5392], ["H", "2i", 0.0954, 0.7587, 0.5347], ["H", "2i", 0.1121, 0.1291, 0.6112], ["H", "2i", 0.1292, 0.567, 0.3687], ["H", "2i", 0.1442, 0.4223, 0.6051], ["H", "2i", 0.2433, 0.1845, 0.4793], ["H", "2i", 0.4289, 0.9162, 0.1634], ["H", "2i", 0.4598, 0.7529, 0.1683], ["Fe", "1a", 0, 0, 0], ["Fe", "1c", 0, 0.5, 0], ["C", "2i", 0.0207, 0.4165, 0.5724], ["O", "2i", 0.2631, 0.907, 0.819], ["O", "2i", 0.2758, 0.3142, 0.1958], ["O", "2i", 0.3385, 0.5541, 0.8521], ["O", "2i", 0.3407, 0.8687, 0.1689], ["O", "2i", 0.3925, 0.7773, 0.6048], ["S", "2i", 0.4291, 0.7274, 0.7721], ["F", "2i", 0.0858, 0.2548, 0.9295]]}}, "values": {"formation_energy_eV_per_atom": -1.111, "energy_above_hull_meV_per_atom": 53, "band_gap_eV": 3.68, "gap_is_direct": false, "least_direct_gap_eV": 3.69, "density_g_per_cm3": 2.46, "volume_Å3_per_atom": 8.75, "magnetic_order": "ferrimagnetic", "kind_of_order_is_decided_in_this_method": true, "net_moment_μB_per_formula_unit": 0.0, "covalent_groups_of_non_metals_per_formula_unit": {"C2H10N2": 1, "H2O": 2, "SO4": 2}, "dimensions_of_bonding": 2, "is_polar": false, "nearest_neighbours_Å": {"H–O": 0.97, "N–H": 1.03, "H–C": 1.09, "O–S": 1.47, "Fe–F": 1.95}, "neighbours": {"N": "3 H (2 at 1.03 and 1 at 1.04 Å) and 1 C at 1.48 Å", "H1, H2 and H5": "1 N at 1.03 to 1.04 Å, facing 1 O at 1.79 to 1.86 Å (N–H···O 159 to 168°)", "H3 and H4": "1 C at 1.09 Å", "H6": "1 O at 0.98 Å, facing 1 O at 1.89 Å (O–H···O 174°)", "H7": "1 O at 0.97 Å, facing 1 O at 2.03 Å (O–H···O 162°)", "Fe1 and Fe2": "2 F at 1.95 to 1.99 Å and 4 O at 2.15 to 2.20 Å [FeF₂O₄ octahedron, angles 81 to 99°]", "C": "2 H at 1.09 Å (108° apart), 1 N at 1.48 Å and 1 C at 1.51 Å (N–C–C 109°)", "O1, O2 and O3": "1 S at 1.47 to 1.50 Å and 1 Fe at 2.15 to 2.18 Å (S–O–Fe 127 to 145°)", "O4": "2 H at 0.97 and 0.98 Å (105° apart) and 1 Fe at 2.20 Å", "O5": "1 S at 1.49 Å", "S": "4 O at 1.47 to 1.50 Å", "F": "2 Fe at 1.95 and 1.99 Å (135° apart)"}, "shortest_distances_of_other_pairs_Å": {"Fe–Fe": 3.64}, "lowest_mixture_of_other_formulas": [{"formula": "FeCO3", "space_group": "C2/c", "share_of_atoms": 0.252, "formation_energy_eV_per_atom": -1.604, "structure_is_from": "the Materials Project"}, {"formula": "H2O", "space_group": "R-3", "share_of_atoms": 0.227, "formation_energy_eV_per_atom": -1.085, "structure_is_from": "the Materials Project"}, {"formula": "(NH4)2FeF5·H2O", "space_group": "Pbcn", "share_of_atoms": 0.16, "formation_energy_eV_per_atom": -1.355, "structure_is_from": "the Materials Project"}, {"formula": "(NH4)2SO4", "space_group": "Pna2_1", "share_of_atoms": 0.126, "formation_energy_eV_per_atom": -0.934, "structure_is_from": "the Materials Project"}, {"formula": "NH4F", "space_group": "P-43m", "share_of_atoms": 0.101, "formation_energy_eV_per_atom": -0.957, "structure_is_from": "our own calculations"}, {"formula": "NH4HCO3", "space_group": "Pccn", "share_of_atoms": 0.084, "formation_energy_eV_per_atom": -0.981, "structure_is_from": "the Materials Project"}, {"formula": "S", "share_of_atoms": 0.05}], "energy_above_that_mixture_meV_per_atom": 53}, "measured": ["The calculation began from the structure of COD 4000232 (Chemistry of Materials, 2003, doi:10.1021/cm020772p)."], "notes_on_the_results": {"notes": ["DFT reaches this structure both by itself and after a learned potential has taken the relaxation's first steps. No distortion of lower symmetry was looked for, except any that an order of spins or orbitals brings, so the crystal may be unstable against one.", "Through its 4 O and 2 F, Fe1 shares corners with 2 Fe (Fe–F–Fe 135°) and 2 S. Through its 4 O and 2 F, Fe2 shares corners with 2 Fe (Fe–F–Fe 135°) and 4 S. Through its 4 O, S shares corners with 3 Fe. That count leaves out N and C.", "The strongest bonds, judged by their lengths, form layers and separate C₂H₁₀N₂ groups, and the shortest contact between those is H–O at 1.79 Å. Between atoms other than H it is N–O at 2.81 Å.", "The formation energy is relative to N₂ molecules, H₂ molecules, Fe's fitted energy, graphite, O₂'s fitted energy, orthorhombic S₈ and F₂'s fitted energy.", "The NH₄F in the mixture lies 11 meV per atom below a measured form, which is in space group P6_3mc (COD 2107259).", "Its opposed Fe moments are equal, as in an antiferromagnet, and it counts as ferrimagnetic only because no symmetry relates their sites.", "Occupations of the d shells' natural orbitals, out of 1 for each spin, with U = 2.5 eV on Fe: Fe1, majority 1.00 × 3, 0.99 × 2 and minority 0.99, 0.11, 0.06, 0.03 × 2; Fe2, majority 1.00 × 3, 0.99 × 2 and minority 0.99, 0.10, 0.07, 0.03 × 2.", "The electrons with a U may settle in several states, and this is the lowest that a search found in this cell.", "The band gap runs from the top of the valence bands at the zone-boundary point k = (0, 0, 0.5) in the spin of the positive moments to the bottom of the conduction bands at the zone-boundary point k = (0, 0.5, 0.5) in the other. The least direct gap within one spin lies at Γ. Here k is in the reciprocal axes of the conventional cell."]}, "run_times": {"relaxation_and_ground_state": ["The learned potential PET-OMat, first guess at the structure, which DFT may not use (34 atoms): 21 s on 4 vCPUs (AMD EPYC).", "r²SCAN+U+rVV10 single point, 21 runs: from 7 s (34 atoms, 36 k-points, light settings) to 40 s (68 atoms, 24 k-points, spin-polarised, light settings) on 16 vCPUs (AMD EPYC), summing to 6.6 min.", "r²SCAN+U+rVV10 search for the lowest filling of the orbitals, 3 runs (34 atoms, 12 k-points, spin-polarised, light settings): 20 to 65 s each on 16 vCPUs (AMD EPYC), summing to 2.5 min.", "r²SCAN+U+rVV10 relaxation, 5 runs (spin-polarised): from 30 s (34 atoms, 24 k-points, 10 steps) to 96 s (68 atoms, 70 k-points, 4 steps) on 16 vCPUs (AMD EPYC), summing to 5.5 min.", "r²SCAN+U+rVV10 single point with band energies, 2 runs (34 atoms, 140 k-points, spin-polarised): 38 s (bands at 82 k-points) and 54 s (bands at 156 k-points) on 16 vCPUs (AMD EPYC).", "Together these used 4.3 vCPU-hours."]}}